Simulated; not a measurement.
{"formula": "Zr2InN", "space_group": "R-3m", "property": "surface energy and work function", "of": {"face": "(1 0 -1 1)", "terminations": ["In, with Zr at 0.63 Å beneath it as cut", "Zr, with N at 0.78 Å beneath it as cut"]}, "method": {"name": "r²SCAN on a slab", "program": "dft", "known_error": "In our r²SCAN tests, work functions were 0.2 eV too low on average and up to 0.7 (37 faces of 16 crystals), and five elements' mean surface energies within 21% of measurement; compounds' are untested."}, "notes": ["The surface stress is rough: in our test on one face of a metal, it went from 0.8 to 1.9 N/m with the mesh and the thickness.", "The cut breaks 24.2 Zr–Zr (3.15 to 3.28 Å), 12.1 Zr–In (3.13 Å), 8.1 In–In (3.28 Å) and 8.1 Zr–N (2.27 Å) bonds per nm², for the two new faces together.", "The slab's two sides differ, so its energy and stress are their means, and any pair of numbers is in the order of the terminations.", "The slab is bare and stoichiometric. A learned potential (PET-OMat) chose its cut and starting positions, from which r²SCAN relaxed it, with its middle held. A reconstruction may have been missed, and no other thickness was tried."], "caution": "The crystal's structure or ground state is in some doubt; see the notes after the results.", "structure": {"cell": {"a": 3.283, "c": 22.471}, "sites": [["Zr", "6c", 0, 0, 0.2226], ["In", "3a", 0, 0, 0], ["N", "3b", 0, 0, 0.5]], "relaxed_in": "r²SCAN", "starting_structure": "a calculated one from the Alexandria database", "slab": {"atoms": 24, "thickness_A": 16.9, "surface_cell": {"a": 3.28, "b": 7.73, "gamma": 102.3}}}, "values": {"mean_surface_energy_J_per_m2": 1.74, "work_function_eV": [3.89, 3.52], "mean_tensile_surface_stress_averaged_over_directions_N_per_m": 1.5, "outer_atoms_move_out_from_slab_middle_A": [{"In": -0.11}, {"Zr": -0.22}]}, "ground_state": {"method": "r²SCAN", "program": "dft", "energy_above_hull_meV_per_atom": 37, "magnetic_order": "none"}, "notes_on_the_results": {"notes": ["Another cut of this face gives 1.62 J/m².", "The remaining notes are on the crystal's structure and ground state.", "The crystal lies 37 meV per atom above another structure of this formula, one from the Materials Project in space group P6_3/mmc."]}, "run_times": {"this_property": ["The learned potential PET-OMat, first guess at the structure, which DFT may not use (4 atoms): 10 s on 4 vCPUs (AMD EPYC).", "The learned potential PET-OMat, screening and relaxations of candidate slabs, 3 runs (at most 112 atoms): from 19 s (1 face) to 1.9 min (13 faces) on 16 vCPUs (AMD EPYC), summing to 2.8 min.", "r²SCAN relaxation in a fixed cell, 3 runs (cell with vacuum): from 35 s (24 atoms, 55 k-points, 7 steps) to 77 s (24 atoms, 55 k-points, 6 steps) on 16 vCPUs (AMD EPYC), summing to 3.0 min.", "r²SCAN relaxation in a fixed cell (8 atoms, 121 k-points, cell with vacuum, 4 steps): 8 s on 4 vCPUs (AMD EPYC).", "r²SCAN single point, 4 runs: from 26 s (8 atoms, 1,449 k-points) to 81 s (48 atoms, 63 k-points, cell with vacuum) on 16 vCPUs (AMD EPYC), summing to 3.6 min.", "r²SCAN single point, 4 runs: from 19 s (8 atoms, 289 k-points, cell with vacuum) to 62 s (4 atoms, 3,094 k-points) on 4 vCPUs (AMD EPYC), summing to 2.8 min.", "Together these used 2.7 vCPU-hours.", "These runs were for 4 cuts of its faces together."]}}